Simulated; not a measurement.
{"formula": "Cs3RbNa2As2", "space_group": "P3m1", "property": "band gap under pressure", "method": {"name": "r²SCAN+rVV10, from cells of slightly less and more volume with the shape and atoms relaxed, at 0 K", "program": "dft", "known_error": "In our tests of r²SCAN on nine mostly stiff crystals without moments, the gap's dE/d ln V was on average 1.0 eV from the measured one and its dE/dP 7 meV per GPa, though a soft crystal's error per GPa can be many times that."}, "caution": "The crystal's structure or ground state is in some doubt; see the notes after the results.", "structure": {"cell": {"a": 5.422, "c": 11.96}, "sites": [["Cs", "1a", 0, 0, 0], ["Cs", "1a", 0, 0, 0.3247], ["Cs", "1b", "1/3", "2/3", 0.5092], ["Rb", "1b", "1/3", "2/3", 0.8273], ["Na", "1c", "2/3", "1/3", 0.1608], ["Na", "1c", "2/3", "1/3", 0.6763], ["As", "1a", 0, 0, 0.6745], ["As", "1b", "1/3", "2/3", 0.1616]], "relaxed_in": "r²SCAN+rVV10", "starting_structure": "a calculated one from the Open Quantum Materials Database"}, "values": {"gap_slope_with_pressure_meV_per_GPa": 124, "gap_slope_with_log_volume_eV": -1.74, "least_direct_gap_slope_with_log_volume_eV": -2.11, "hydrostatic_bulk_modulus_GPa": 14.1}, "ground_state": {"method": "r²SCAN+rVV10", "program": "dft", "energy_above_hull_meV_per_atom": 3, "band_gap_eV": 0.62, "magnetic_order": "none"}, "notes_on_the_results": {"notes": ["With 2% less and more volume (steps of 0.02 in ln V), and the shape and atoms relaxed, the pressure changes by +0.30 and −0.26 GPa, which is a bulk modulus of 14.1 GPa. Each 1% of volume changes a by 0.20% and c by 0.59%.", "The r²SCAN+rVV10 gap changes by +35 meV when squeezed and by −35 meV when stretched, so dE/d ln V is −1.74 eV and dE/dP is 123.9 meV per GPa.", "The least direct gap changes by +43 meV when squeezed and by −42 meV when stretched, so its dE/d ln V is −2.11 eV and its dE/dP is 149.9 meV per GPa.", "The remaining notes are on the crystal's structure and ground state.", "The crystal's strongest bonds, judged by their lengths, formed layers before its relaxation, and now form a three-dimensional network.", "At its size, the gap in r²SCAN+rVV10 is typically 20 to 40% too narrow, by our tests, and can be under half the real one."]}, "run_times": {"this_property": ["r²SCAN+rVV10 relaxation in a fixed cell, 7 runs (8 atoms, 196 k-points): from 9 s (1 step) to 59 s (4 steps) on 16 vCPUs (Intel Xeon), summing to 3.4 min.", "r²SCAN+rVV10 single point with band energies, 3 runs (8 atoms, 72 k-points, bands at 39 k-points): 25 to 88 s each on 4 vCPUs (Intel Xeon), summing to 2.3 min.", "Together these used 64 vCPU-minutes."]}}